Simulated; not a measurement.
{"formula": "SrAsS3", "space_group": "P1", "property": "relaxed structure and formation energy", "method": {"name": "r²SCAN+rVV10", "program": "dft"}, "notes": ["A learned potential took the relaxation's first steps, and DFT finished it. No distortion of lower symmetry was looked for, except any that an order of spins or orbitals brings, so the crystal may be unstable against one.", "The hull is built from a list of measured and predicted phases of these elements, in the same method. Most of those were relaxed by a learned potential and then loosely by DFT, which in a few left the potential's cell as it was.", "A label such as Sr1 counts that element's sites, in the structure's order.", "The formation energy is relative to fcc Sr (ferromagnetic in r²SCAN+rVV10, unlike the real metal; the moments lower that metal by about 8 meV per Sr atom), grey As and orthorhombic S₈.", "The gap in r²SCAN+rVV10 is typically 20 to 30% too narrow, by our tests."], "structure": {"cell": {"a": 5.313, "b": 6.958, "c": 8.044, "alpha": 78.35, "beta": 87.35, "gamma": 70.89}, "sites": [["Sr", "1a", 0, 0, 0], ["Sr", "1a", 0.2283, 0.3396, 0.3393], ["As", "1a", 0.0034, 0.7975, 0.4621], ["As", "1a", 0.1028, 0.485, 0.857], ["S", "1a", 0.2461, 0.7445, 0.7213], ["S", "1a", 0.3553, 0.7338, 0.2993], ["S", "1a", 0.4094, 0.2258, 0.0071], ["S", "1a", 0.8179, 0.1335, 0.3674], ["S", "1a", 0.8229, 0.6128, 0.0414], ["S", "1a", 0.9489, 0.3487, 0.6848]], "relaxed_in": "r²SCAN+rVV10", "before_relaxation": {"source": "a calculated one from the Alexandria database", "space_group": "P1", "cell": {"a": 5.549, "b": 7.08, "c": 8.109, "alpha": 77.71, "beta": 86.27, "gamma": 69.9}, "sites": [["Sr", "1a", 0, 0, 0], ["Sr", "1a", 0.2487, 0.3255, 0.3366], ["As", "1a", 0.0049, 0.7986, 0.4655], ["As", "1a", 0.1171, 0.4783, 0.8586], ["S", "1a", 0.2489, 0.7402, 0.722], ["S", "1a", 0.341, 0.7247, 0.2957], ["S", "1a", 0.4147, 0.2089, 0.0037], ["S", "1a", 0.8331, 0.1377, 0.3678], ["S", "1a", 0.8471, 0.6038, 0.0473], ["S", "1a", 0.9668, 0.3499, 0.6844]]}}, "values": {"formation_energy_eV_per_atom": -1.013, "energy_above_hull_meV_per_atom": 102, "cohesive_energy_eV_per_atom": 3.86, "band_gap_eV": 1.88, "gap_is_direct": false, "least_direct_gap_eV": 1.93, "density_g_per_cm3": 3.12, "volume_Å3_per_atom": 27.51, "magnetic_order": "none", "dimensions_of_bonding": 3, "is_polar": true, "nearest_neighbours_Å": {"As–S": 2.15, "Sr–S": 2.96}, "neighbours": {"Sr1": "7 S at 3.02 to 3.28 Å", "Sr2": "6 S at 2.96 to 3.15 Å and 1 As at 3.35 Å [1 more As at 3.84 Å]", "As1": "3 S (1 at 2.20, 1 at 2.21 and 1 at 2.40 Å) and 1 Sr at 3.35 Å", "As2": "4 S at 2.15 to 2.25 Å [AsS₄ tetrahedron, angles 104 to 115°]", "S1": "2 As at 2.25 and 2.40 Å (95° apart) and 1 Sr at 3.12 Å", "S2, S5 and S6": "1 As at 2.15 to 2.21 Å and 2 Sr at 2.99 to 3.15 Å", "S3 and S4": "1 As at 2.18 to 2.20 Å and 3 Sr at 2.96 to 3.28 Å"}, "lowest_mixture_of_other_formulas": [{"formula": "Sr2As2S5", "space_group": "Pca2_1", "share_of_atoms": 0.9, "formation_energy_eV_per_atom": -1.235, "structure_is_by_analogy": true}, {"formula": "S", "share_of_atoms": 0.1}], "energy_above_that_mixture_meV_per_atom": 99}, "notes_on_the_results": {"notes": ["Through its 7 S, Sr1 shares edges with 3 Sr and 3 As, and corners with 3 Sr and 2 As. Through its 6 S, Sr2 shares edges with 3 Sr and 1 As, and corners with 3 Sr (Sr–S–Sr 127 to 131°) and 4 As. Through its 3 S, As1 shares an edge with 1 Sr, and corners with 4 Sr and 1 As (As–S–As 95°). Through its 4 S, As2 shares edges with 3 Sr, and corners with 2 Sr and 1 As (As–S–As 95°).", "The crystal lies 102 meV per atom above another structure of this formula, one built by analogy with a form of SrPS₃, in space group P2_1/c. That structure has a formation energy of −1.115 eV per atom and 24.9 Å³ per atom, and is listed with 20 atoms in its primitive cell. On its own mesh of k-points, that structure's gap is 2.5 eV in r²SCAN+rVV10.", "No moments survive from a start with parallel spins.", "The band gap is indirect, from the zone-boundary point k = (0.5, 0, −0.5) to a point near k = (0.12, 0.07, −0.07). The least direct gap lies at a point near k = (0.11, 0.06, −0.09). Here k is in the reciprocal axes of the conventional cell."], "on_the_method": {"known_error": "On compounds with a large volume per atom in our tests, it missed measured formation enthalpies by 0.06 eV per atom and volumes by 1.7% on average. Its competing phases and elements may have used any of our builds. Put on one zero, their energies agreed within 0.13 meV per atom in nine of ten, but about one magnetic run in fifty ended in another state."}}, "run_times": {"relaxation_and_ground_state": ["The learned potential PET-MAD, first guess at the structure, which DFT may not use (10 atoms): 14 s on 4 vCPUs (AMD EPYC).", "r²SCAN+rVV10 single point, 2 runs (10 atoms): 10 s (140 k-points) and 14 s (40 k-points, spin-polarised) on 16 vCPUs (AMD EPYC).", "r²SCAN+rVV10 relaxation (10 atoms, 40 k-points, 9 steps): 16 s on 16 vCPUs (AMD EPYC).", "r²SCAN+rVV10 single point with band energies, 4 runs (10 atoms, 40 k-points): from 7 s (bands at 30 k-points) to 14 s (bands at 155 k-points) on 16 vCPUs (AMD EPYC), summing to 38 s.", "Together these used 22 vCPU-minutes."]}}